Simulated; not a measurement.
{"formula": "Al10Si2O19", "space_group": "Pm", "property": "infrared spectrum", "method": {"name": "r²SCAN, from the harmonic vibrations at Γ and the Born charges", "program": "dft", "known_error": "In our tests of r²SCAN on 200 measured infrared and Raman lines of 41 crystals, half of the frequencies were within 1.6% and nine in ten within 7%, soft ones worst, but no intensity was compared with a measurement."}, "notes": ["By symmetry, the optical modes are 60A′ + 30A″, seen in both Raman and infrared spectra.", "Only a few kinds of bond are examined in naming a mode's motion, so it may also stretch others.", "The lines are at their harmonic, transverse frequencies. Stability away from Γ wasn't calculated. Intensities are areas, averaged over directions and for a mole of the formula as it's written. A relative one has the largest as 100. Brackets give the direction of the field that is absorbed. Only the main shares of the kinetic energy are given.", "The remaining notes are on the crystal's structure and ground state.", "The gap in r²SCAN is typically 20 to 30% too narrow, by our tests."], "caution": "Some of these results are doubtful; see the notes after them.", "structure": {"cell": {"a": 7.392, "b": 2.907, "c": 16.04, "beta": 90.09}, "sites": [["Al", "1a", 0, 0, 0], ["Al", "1a", 0.0256, 0, 0.2399], ["Al", "1a", 0.0871, 0, 0.5488], ["Al", "1a", 0.5062, 0, 0.5267], ["Al", "1a", 0.5989, 0, 0.9764], ["Al", "1a", 0.897, 0, 0.8201], ["Al", "1b", 0.2395, 0.5, 0.3914], ["Al", "1b", 0.2623, 0.5, 0.8842], ["Al", "1b", 0.7388, 0.5, 0.1352], ["Al", "1b", 0.7685, 0.5, 0.6535], ["Si", "1a", 0.3919, 0, 0.6997], ["Si", "1a", 0.4129, 0, 0.2333], ["O", "1a", 0.1238, 0, 0.3416], ["O", "1a", 0.1278, 0, 0.8415], ["O", "1a", 0.229, 0, 0.1821], ["O", "1a", 0.3072, 0, 0.6049], ["O", "1a", 0.3785, 0, 0.4377], ["O", "1a", 0.4217, 0, 0.9029], ["O", "1a", 0.5979, 0, 0.1801], ["O", "1a", 0.6063, 0, 0.6854], ["O", "1a", 0.8134, 0, 0.9234], ["O", "1a", 0.8714, 0, 0.0901], ["O", "1a", 0.912, 0, 0.6215], ["O", "1b", 0.0923, 0.5, 0.4908], ["O", "1b", 0.1272, 0.5, 0.9827], ["O", "1b", 0.3403, 0.5, 0.7435], ["O", "1b", 0.4198, 0.5, 0.2897], ["O", "1b", 0.5917, 0.5, 0.0359], ["O", "1b", 0.6265, 0.5, 0.5494], ["O", "1b", 0.8432, 0.5, 0.765], ["O", "1b", 0.8971, 0.5, 0.2271]], "relaxed_in": "r²SCAN", "starting_structure": "a calculated one from the Materials Project"}, "values": {"infrared_active_lines": 90, "strongest_line_cm-1": 480, "its_intensity_km_per_mol": 1120, "total_intensity_km_per_mol": 22311, "highest_polar_longitudinal_frequency_cm-1": 1110, "lines": [{"frequency_cm-1": 77, "symmetry": "A′ (⊥ b)", "relative_intensity": 0, "raman_active": true, "kinetic_energy": "O 49%, Al 34%, Si 16%"}, {"frequency_cm-1": 92, "symmetry": "A′ (⊥ b)", "relative_intensity": 0, "raman_active": true, "kinetic_energy": "Al 48%, O 48%"}, {"frequency_cm-1": 98, "symmetry": "A″ (∥ b)", "relative_intensity": 0, "raman_active": true, "kinetic_energy": "O 48%, Al 36%, Si 16%"}, {"frequency_cm-1": 117, "symmetry": "A″ (∥ b)", "relative_intensity": 0, "raman_active": true, "kinetic_energy": "Al 50%, O 47%"}, {"frequency_cm-1": 118, "symmetry": "A′ (⊥ b)", "relative_intensity": 0, "raman_active": true, "kinetic_energy": "O 52%, Al 39%"}, {"frequency_cm-1": 147, "symmetry": "A′ (⊥ b)", "relative_intensity": 1, "raman_active": true, "kinetic_energy": "O 58%, Al 29%"}, {"frequency_cm-1": 153, "symmetry": "A′ (⊥ b)", "relative_intensity": 0, "raman_active": true, "kinetic_energy": "O 61%, Al 34%"}, {"frequency_cm-1": 168, "symmetry": "A′ (⊥ b)", "relative_intensity": 0, "raman_active": true, "kinetic_energy": "O 54%, Al 36%"}, {"frequency_cm-1": 179, "symmetry": "A′ (⊥ b)", "relative_intensity": 3, "raman_active": true, "kinetic_energy": "O 73%, Al 26%"}, {"frequency_cm-1": 183, "symmetry": "A″ (∥ b)", "relative_intensity": 0, "raman_active": true, "kinetic_energy": "O 52%, Al 34%"}, {"frequency_cm-1": 187, "symmetry": "A″ (∥ b)", "relative_intensity": 0, "raman_active": true, "kinetic_energy": "O 49%, Al 33%, Si 19%"}, {"frequency_cm-1": 192, "symmetry": "A″ (∥ b)", "relative_intensity": 0, "raman_active": true, "kinetic_energy": "Al 57%, O 39%"}, {"frequency_cm-1": 209, "symmetry": "A″ (∥ b)", "relative_intensity": 1, "raman_active": true, "kinetic_energy": "Al 53%, O 39%"}, {"frequency_cm-1": 209, "symmetry": "A′ (⊥ b)", "relative_intensity": 3, "raman_active": true, "kinetic_energy": "O 54%, Al 40%"}, {"frequency_cm-1": 212, "symmetry": "A″ (∥ b)", "relative_intensity": 0, "raman_active": true, "kinetic_energy": "Al 57%, O 36%"}, {"frequency_cm-1": 220, "symmetry": "A′ (⊥ b)", "relative_intensity": 0, "raman_active": true, "kinetic_energy": "O 66%, Al 33%"}, {"frequency_cm-1": 225, "symmetry": "A′ (⊥ b)", "relative_intensity": 2, "raman_active": true, "kinetic_energy": "O 67%, Al 31%"}, {"frequency_cm-1": 229, "symmetry": "A″ (∥ b)", "relative_intensity": 2, "raman_active": true, "kinetic_energy": "O 60%, Al 33%"}, {"frequency_cm-1": 231, "symmetry": "A′ (⊥ b)", "relative_intensity": 15, "raman_active": true, "kinetic_energy": "O 56%, Al 35%"}, {"frequency_cm-1": 241, "symmetry": "A″ (∥ b)", "relative_intensity": 0, "raman_active": true, "kinetic_energy": "Al 53%, O 45%"}, {"frequency_cm-1": 252, "symmetry": "A′ (⊥ b)", "relative_intensity": 11, "raman_active": true, "kinetic_energy": "Al 48%, O 44%"}, {"frequency_cm-1": 257, "symmetry": "A″ (∥ b)", "relative_intensity": 6, "raman_active": true, "kinetic_energy": "O 52%, Al 41%"}, {"frequency_cm-1": 262, "symmetry": "A′ (⊥ b)", "relative_intensity": 0, "raman_active": true, "kinetic_energy": "O 63%, Al 30%"}, {"frequency_cm-1": 268, "symmetry": "A″ (∥ b)", "relative_intensity": 0, "raman_active": true, "kinetic_energy": "Al 59%, O 38%"}, {"frequency_cm-1": 291, "symmetry": "A′ (⊥ b)", "relative_intensity": 13, "raman_active": true, "kinetic_energy": "O 48%, Al 40%"}, {"frequency_cm-1": 299, "symmetry": "A′ (⊥ b)", "relative_intensity": 26, "raman_active": true, "kinetic_energy": "O 65%, Al 32%"}, {"frequency_cm-1": 301, "symmetry": "A″ (∥ b)", "relative_intensity": 0, "raman_active": true, "kinetic_energy": "O 65%, Al 26%"}, {"frequency_cm-1": 316, "symmetry": "A′ (⊥ b)", "relative_intensity": 11, "raman_active": true, "kinetic_energy": "O 62%, Al 38%"}, {"frequency_cm-1": 318, "symmetry": "A′ (⊥ b)", "relative_intensity": 0, "raman_active": true, "kinetic_energy": "O 58%, Al 40%"}, {"frequency_cm-1": 319, "symmetry": "A″ (∥ b)", "relative_intensity": 7, "raman_active": true, "kinetic_energy": "O 53%, Al 38%"}, {"frequency_cm-1": 335, "symmetry": "A″ (∥ b)", "relative_intensity": 3, "raman_active": true, "kinetic_energy": "O 76%, Al 17%"}, {"frequency_cm-1": 345, "symmetry": "A′ (⊥ b)", "relative_intensity": 10, "raman_active": true, "kinetic_energy": "O 53%, Al 37%"}, {"frequency_cm-1": 359, "symmetry": "A′ (⊥ b)", "relative_intensity": 4, "raman_active": true, "kinetic_energy": "O 67%, Al 30%"}, {"frequency_cm-1": 366, "symmetry": "A″ (∥ b)", "relative_intensity": 11, "raman_active": true, "kinetic_energy": "O 89%"}, {"frequency_cm-1": 368, "symmetry": "A′ (⊥ b)", "relative_intensity": 2, "raman_active": true, "kinetic_energy": "O 68%, Al 26%"}, {"frequency_cm-1": 386, "symmetry": "A″ (∥ b)", "relative_intensity": 0, "raman_active": true, "kinetic_energy": "O 93%"}, {"frequency_cm-1": 389, "symmetry": "A′ (⊥ b)", "relative_intensity": 10, "raman_active": true, "kinetic_energy": "O 63%, Al 35%"}, {"frequency_cm-1": 406, "symmetry": "A′ (⊥ b)", "relative_intensity": 4, "raman_active": true, "kinetic_energy": "O 61%, Al 38%"}, {"frequency_cm-1": 418, "symmetry": "A′ (⊥ b)", "relative_intensity": 8, "raman_active": true, "kinetic_energy": "O 59%, Al 35%"}, {"frequency_cm-1": 424, "symmetry": "A′ (⊥ b)", "relative_intensity": 5, "raman_active": true, "kinetic_energy": "O 64%, Al 31%"}, {"frequency_cm-1": 425, "symmetry": "A″ (∥ b)", "relative_intensity": 0, "raman_active": true, "kinetic_energy": "O 90%"}, {"frequency_cm-1": 440, "symmetry": "A′ (⊥ b)", "relative_intensity": 15, "raman_active": true, "kinetic_energy": "O 69%, Al 30%"}, {"frequency_cm-1": 440, "symmetry": "A″ (∥ b)", "relative_intensity": 11, "raman_active": true, "kinetic_energy": "O 88%"}, {"frequency_cm-1": 451, "symmetry": "A′ (⊥ b)", "relative_intensity": 3, "raman_active": true, "kinetic_energy": "O 59%, Al 36%"}, {"frequency_cm-1": 466, "symmetry": "A′ (⊥ b)", "relative_intensity": 30, "raman_active": true, "kinetic_energy": "O 72%, Al 26%"}, {"frequency_cm-1": 480, "symmetry": "A′ (⊥ b)", "relative_intensity": 100, "raman_active": true, "kinetic_energy": "O 56%, Al 39%"}, {"frequency_cm-1": 489, "symmetry": "A′ (⊥ b)", "relative_intensity": 96, "raman_active": true, "kinetic_energy": "O 52%, Al 45%"}, {"frequency_cm-1": 500, "symmetry": "A′ (⊥ b)", "relative_intensity": 24, "raman_active": true, "kinetic_energy": "O 55%, Al 44%"}, {"frequency_cm-1": 501, "symmetry": "A″ (∥ b)", "relative_intensity": 82, "raman_active": true, "kinetic_energy": "O 63%, Al 35%"}, {"frequency_cm-1": 516, "symmetry": "A′ (⊥ b)", "relative_intensity": 7, "raman_active": true, "kinetic_energy": "Al 53%, O 45%"}, {"frequency_cm-1": 518, "symmetry": "A″ (∥ b)", "relative_intensity": 78, "raman_active": true, "kinetic_energy": "O 57%, Al 43%"}, {"frequency_cm-1": 522, "symmetry": "A″ (∥ b)", "relative_intensity": 95, "raman_active": true, "kinetic_energy": "O 63%, Al 37%"}, {"frequency_cm-1": 524, "symmetry": "A′ (⊥ b)", "relative_intensity": 2, "raman_active": true, "kinetic_energy": "O 62%, Al 36%"}, {"frequency_cm-1": 533, "symmetry": "A″ (∥ b)", "relative_intensity": 85, "raman_active": true, "kinetic_energy": "O 60%, Al 40%"}, {"frequency_cm-1": 534, "symmetry": "A′ (⊥ b)", "relative_intensity": 11, "raman_active": true, "kinetic_energy": "Al 54%, O 39%"}, {"frequency_cm-1": 546, "symmetry": "A′ (⊥ b)", "relative_intensity": 57, "raman_active": true, "kinetic_energy": "Al 66%, O 34%"}, {"frequency_cm-1": 554, "symmetry": "A′ (⊥ b)", "relative_intensity": 61, "raman_active": true, "kinetic_energy": "O 61%, Al 33%"}, {"frequency_cm-1": 571, "symmetry": "A′ (⊥ b)", "relative_intensity": 16, "raman_active": true, "kinetic_energy": "O 71%, Al 28%"}, {"frequency_cm-1": 579, "symmetry": "A′ (⊥ b)", "relative_intensity": 63, "raman_active": true, "kinetic_energy": "O 56%, Al 42%"}, {"frequency_cm-1": 590, "symmetry": "A′ (⊥ b)", "relative_intensity": 3, "raman_active": true, "kinetic_energy": "O 65%, Al 27%"}, {"frequency_cm-1": 596, "symmetry": "A′ (⊥ b)", "relative_intensity": 13, "raman_active": true, "kinetic_energy": "O 54%, Al 39%"}, {"frequency_cm-1": 643, "symmetry": "A′ (⊥ b)", "relative_intensity": 15, "raman_active": true, "kinetic_energy": "O 65%, Al 31%"}, {"frequency_cm-1": 658, "symmetry": "A′ (⊥ b)", "relative_intensity": 17, "raman_active": true, "kinetic_energy": "O 62%, Al 30%"}, {"frequency_cm-1": 707, "symmetry": "A′ (⊥ b)", "relative_intensity": 23, "raman_active": true, "kinetic_energy": "O 73%, Al 24%"}, {"frequency_cm-1": 722, "symmetry": "A′ (⊥ b)", "relative_intensity": 28, "raman_active": true, "kinetic_energy": "O 69%, Al 30%"}, {"frequency_cm-1": 734, "symmetry": "A′ (⊥ b)", "relative_intensity": 40, "raman_active": true, "kinetic_energy": "O 67%, Al 29%"}, {"frequency_cm-1": 738, "symmetry": "A″ (∥ b)", "relative_intensity": 51, "raman_active": true, "kinetic_energy": "O 74%, Si 26%", "motion": "stretches Si–O"}, {"frequency_cm-1": 743, "symmetry": "A′ (⊥ b)", "relative_intensity": 43, "raman_active": true, "kinetic_energy": "O 66%, Al 26%"}, {"frequency_cm-1": 749, "symmetry": "A′ (⊥ b)", "relative_intensity": 0, "raman_active": true, "kinetic_energy": "O 65%, Al 29%"}, {"frequency_cm-1": 753, "symmetry": "A′ (⊥ b)", "relative_intensity": 54, "raman_active": true, "kinetic_energy": "O 72%, Al 25%"}, {"frequency_cm-1": 763, "symmetry": "A′ (⊥ b)", "relative_intensity": 21, "raman_active": true, "kinetic_energy": "O 71%, Al 23%"}, {"frequency_cm-1": 781, "symmetry": "A′ (⊥ b)", "relative_intensity": 48, "raman_active": true, "kinetic_energy": "O 73%, Al 26%"}, {"frequency_cm-1": 788, "symmetry": "A′ (⊥ b)", "relative_intensity": 36, "raman_active": true, "kinetic_energy": "O 54%, Al 30%, Si 16%"}, {"frequency_cm-1": 798, "symmetry": "A″ (∥ b)", "relative_intensity": 35, "raman_active": true, "kinetic_energy": "O 68%, Al 32%"}, {"frequency_cm-1": 812, "symmetry": "A″ (∥ b)", "relative_intensity": 35, "raman_active": true, "kinetic_energy": "O 68%, Al 32%"}, {"frequency_cm-1": 815, "symmetry": "A″ (∥ b)", "relative_intensity": 37, "raman_active": true, "kinetic_energy": "O 68%, Al 32%"}, {"frequency_cm-1": 820, "symmetry": "A′ (⊥ b)", "relative_intensity": 19, "raman_active": true, "kinetic_energy": "O 79%, Al 20%"}, {"frequency_cm-1": 834, "symmetry": "A″ (∥ b)", "relative_intensity": 39, "raman_active": true, "kinetic_energy": "O 68%, Al 32%"}, {"frequency_cm-1": 835, "symmetry": "A′ (⊥ b)", "relative_intensity": 75, "raman_active": true, "kinetic_energy": "O 66%, Al 27%"}, {"frequency_cm-1": 842, "symmetry": "A″ (∥ b)", "relative_intensity": 41, "raman_active": true, "kinetic_energy": "O 68%, Al 32%"}, {"frequency_cm-1": 875, "symmetry": "A″ (∥ b)", "relative_intensity": 40, "raman_active": true, "kinetic_energy": "O 67%, Al 33%"}, {"frequency_cm-1": 877, "symmetry": "A′ (⊥ b)", "relative_intensity": 28, "raman_active": true, "kinetic_energy": "O 73%, Al 25%"}, {"frequency_cm-1": 894, "symmetry": "A′ (⊥ b)", "relative_intensity": 40, "raman_active": true, "kinetic_energy": "O 74%, Al 25%"}, {"frequency_cm-1": 903, "symmetry": "A″ (∥ b)", "relative_intensity": 65, "raman_active": true, "kinetic_energy": "O 69%, Si 31%", "motion": "stretches Si–O"}, {"frequency_cm-1": 915, "symmetry": "A′ (⊥ b)", "relative_intensity": 39, "raman_active": true, "kinetic_energy": "O 78%, Al 20%"}, {"frequency_cm-1": 942, "symmetry": "A′ (⊥ b)", "relative_intensity": 2, "raman_active": true, "kinetic_energy": "O 68%, Al 22%"}, {"frequency_cm-1": 998, "symmetry": "A′ (⊥ b)", "relative_intensity": 31, "raman_active": true, "kinetic_energy": "O 67%, Si 17%, Al 16%", "motion": "stretches Si–O"}, {"frequency_cm-1": 1032, "symmetry": "A′ (⊥ b)", "relative_intensity": 0, "raman_active": true, "kinetic_energy": "O 71%, Si 21%", "motion": "stretches Si–O"}, {"frequency_cm-1": 1056, "symmetry": "A′ (⊥ b)", "relative_intensity": 19, "raman_active": true, "kinetic_energy": "O 69%, Si 27%", "motion": "stretches Si–O"}, {"frequency_cm-1": 1074, "symmetry": "A′ (⊥ b)", "relative_intensity": 51, "raman_active": true, "kinetic_energy": "O 57%, Si 41%", "motion": "stretches Si–O"}]}, "ground_state": {"method": "r²SCAN", "program": "dft", "energy_above_hull_meV_per_atom": 88, "magnetic_order": "none"}, "notes_on_the_results": {"notes": ["The second strongest line, at 489 cm⁻¹, is 96% as strong as the strongest, so a small error could make them change places.", "The Born charges, as means over directions and each element's atoms, are 2.75 for Al, 3.22 for Si and −1.79 for O. A line's dipole needn't follow from the mean Born charges, since their principal values run from 2.09 to 3.58 for Al, from 2.38 to 3.70 for Si and from −2.69 to −1.01 for O.", "The remaining notes are on the crystal's structure and ground state.", "Another structure of this formula, one from the Materials Project in space group Pm too but with its atoms arranged differently, lies 13 meV per atom below the crystal."]}, "run_times": {"this_property": ["r²SCAN DFPT Γ-point phonons, permittivity and Born charges with their ground state (31 atoms, 30 k-points, further k-points of its own for the field's response): 3.1 min on 16 vCPUs (Intel Xeon)."]}}